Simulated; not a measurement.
{"formula": "GdMgB5O10", "space_group": "P2_1/c", "property": "effective masses", "method": {"name": "r²SCAN without spin–orbit coupling or phonons, as the bare bands' conductivity masses, averaged over each edge's carriers at 300 K", "program": "The DFT code and BoltzTraP2 26.3.1"}, "notes": ["A carrier's mass is the harmonic mean over directions.", "The distance to the next band is the least at one k-point, among the states within 0.1 eV of the edge.", "Spin–orbit coupling on its heavy atoms can change the masses markedly.", "The moments are held in their order, which a real crystal may have lost at 300 K. Another order, even of nearly the same energy, can halve or double a heavy mass.", "Values are capped at 50 mₑ. A heavier mass is only rough, and the interpolation's noise can make it far too light.", "Coordinates of k are in the reciprocal axes of the conventional cell.", "The remaining notes are on the crystal's structure and ground state.", "The gap in r²SCAN is typically 20 to 30% too narrow, by our tests.", "r²SCAN can choose the wrong magnetic order, or give one to a crystal that really has none."], "caution": "Some of these results are doubtful; see the notes after them.", "values": {"electron_mass_mₑ": "over 50", "electron_masses_by_direction_mₑ": {"at 7° from the normal to the bc plane": "over 50", "at 7° from c": "over 50", "along b": "over 50"}, "electron_density_of_states_mass_mₑ": "over 50", "conduction_bottom_at": "zone-boundary point k = (0, 0.5, 0)", "distance_to_the_next_conduction_band_of_its_spin_eV": 0.0, "hole_mass_mₑ": 15, "hole_masses_by_direction_mₑ": {"at 4° from a": 11, "along b": 16, "at 4° from the normal to the ab plane": 21}, "hole_density_of_states_mass_mₑ": 11, "effective_density_of_valence_states_at_300_K_per_cm3": 8.6e+20, "valence_top_at": "zone-boundary point k = (0.5, 0.5, 0)", "distance_to_the_next_valence_band_of_its_spin_eV": 0.0}, "structure": {"cell": {"a": 8.622, "b": 7.583, "c": 12.383, "beta": 130.95}, "sites": [["Gd", "4e", 0.0514, 0.1885, 0.2373], ["Mg", "4e", 0.4775, 0.5899, 0.8738], ["B", "4e", 0.0912, 0.672, 0.6074], ["B", "4e", 0.1542, 0.5973, 0.9996], ["B", "4e", 0.2745, 0.0312, 0.053], ["B", "4e", 0.3471, 0.5788, 0.2624], ["B", "4e", 0.4799, 0.1886, 0.9129], ["O", "4e", 0.026, 0.7258, 0.9837], ["O", "4e", 0.0881, 0.1045, 0.9149], ["O", "4e", 0.1169, 0.5443, 0.8808], ["O", "4e", 0.2034, 0.7146, 0.2357], ["O", "4e", 0.2346, 0.5269, 0.6473], ["O", "4e", 0.3163, 0.5352, 0.1322], ["O", "4e", 0.3166, 0.0859, 0.8076], ["O", "4e", 0.3238, 0.6283, 0.5085], ["O", "4e", 0.4264, 0.1497, 0.4277], ["O", "4e", 0.4471, 0.1517, 0.1297]], "relaxed_in": "r²SCAN", "starting_structure": "a calculated one from the Materials Project"}, "ground_state": {"method": "r²SCAN", "program": "dft", "energy_above_hull_meV_per_atom": 0, "magnetic_order": "antiferromagnetic", "kind_of_order_is_decided_in_this_method": false}, "notes_on_the_results": {"notes": ["The conduction band comes within 0.02 eV of its bottom at the zone-boundary point k = (0.5, 0.5, 0) too.", "Electrons, whose edge lies at the zone-boundary point k = (0, 0.5, 0): 5500 mₑ at 7° from the normal to the bc plane, 7700 at 7° from c and 9200 along b, with a harmonic mean of 7100. Their band comes within 0.02 eV of that edge at the zone-boundary point k = (0.5, 0.5, 0), where the gap counts as direct. Their density-of-states mass, with all bands and valleys, is 59 mₑ. Two bands of one spin meet at the edge, to within 5 meV.", "The conduction bottom is probably gadolinium's empty 4f level, as it chiefly was in 161 of the 162 similar crystals with such heavy electrons whose edges we analysed. The electrons' masses then depend strongly on where that level falls, and in one repeat a second code's was nearly three times as heavy.", "A check of the slopes at some points suggests that the interpolation makes the electrons about 10% too heavy.", "The remaining notes are on the crystal's structure and ground state.", "The magnetic order is undecided, since the lowest states are too close to rank with confidence."], "on_the_method": {"known_error": "We have no test on magnets or on bands as narrow as its electrons' and holes', whose masses depend strongly on the functional, and whose real carriers often hop as small polarons."}}, "run_times": {"this_property": ["r²SCAN single point with band energies, 7 runs (68 atoms, 75 k-points, spin-polarised): from 80 s (bands at 5 k-points) to 5.5 min (bands at 160 k-points) on 16 vCPUs (AMD EPYC), summing to 26 min.", "BoltzTraP2, band interpolation and Boltzmann transport (68 atoms, 52 bands, 185 irreducible k-points): 11 s on 4 vCPUs (AMD EPYC).", "Together these used 7.0 vCPU-hours."]}}